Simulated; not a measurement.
{"formula": "La3Ir2PtZn3", "space_group": "P-62m", "property": "electric field gradients and quadrupole couplings", "method": {"name": "r²SCAN", "program": "dft", "known_error": "These runs use's own PAW data, which differ from the ground state's."}, "notes": ["The gradients are for atoms at rest. Vzz is the tensor's principal value of largest size. A coupling is the size of eQVzz/h, for the isotope's tabulated quadrupole moment Q (Stone, IAEA, INDC(NDS)-0833, 2021).", "Spin–orbit coupling is left out, which can move the gradients at and beside Ir and Pt. In our tests it moved some heavy elements' by next to nothing, and Bi's in Bi₂Se₃ by over half."], "caution": "Some of these results are doubtful; see the notes after them.", "structure": {"cell": {"a": 7.366, "c": 4.035}, "sites": [["La", "3f", 0.4201, 0, 0], ["Ir", "2d", "1/3", "2/3", 0.5], ["Pt", "1a", 0, 0, 0], ["Zn", "3g", 0.766, 0, 0.5]], "relaxed_in": "r²SCAN", "starting_structure": "a calculated one from the Open Quantum Materials Database"}, "values": {"sites": {"La": {"Vzz_1e21_V_per_m2": 4.43, "asymmetry": 0.56, "isotope": "139La", "quadrupole_coupling_size_MHz": 22.1, "highest_NQR_line_MHz": 4.58}, "Ir": {"Vzz_1e21_V_per_m2": 19.9, "asymmetry": 0.0, "Vzz_axis": "along c", "isotope": "191Ir", "quadrupole_coupling_size_MHz": 393, "highest_NQR_line_MHz": 196}, "Pt": {"Vzz_1e21_V_per_m2": null}, "Zn": {"Vzz_1e21_V_per_m2": 2.54, "asymmetry": 0.2, "isotope": "67Zn", "quadrupole_coupling_size_MHz": 7.49, "highest_NQR_line_MHz": 2.23}}}, "ground_state": {"method": "r²SCAN", "program": "dft", "energy_above_hull_meV_per_atom": 10, "magnetic_order": "none"}, "notes_on_the_results": {"notes": ["In 10²¹ V/m², Vzz comes out as +1.78 (asymmetry 0.00) at Pt. That isn't given as a value, since it changes much with the k-points.", "By Löwdin's projections in the DFT code, Ir's d orbitals hold 8.25 electrons, and dxy + dx²−y² − (dxz + dyz)/2 − dz² is +0.01, with z along the axis of Vzz. These counts move charge from anions to cations, so they compare only between sites with like neighbours, and to about 0.03 electron. A positive imbalance makes Vzz more positive, but uneven p orbitals, which aren't counted, often outweigh it.", "The gradient at Ir is less sure than the known error says.", "At La and Zn, a coarser mesh of k-points may change the gradient by up to a quarter, or by 0.04 × 10²¹ V/m² where it is small."]}, "run_times": {"this_property": ["r²SCAN single point with electric field gradients (9 atoms, 2,420 k-points): 2.7 min on 4 vCPUs (Intel Xeon).", "r²SCAN single point with electric field gradients on a coarser k-mesh as a check (9 atoms, 1,296 k-points): 1.7 min on 4 vCPUs (Intel Xeon).", "r²SCAN single point (9 atoms, 588 k-points): 53 s on 4 vCPUs (AMD EPYC).", "Together these used 21 vCPU-minutes."]}}